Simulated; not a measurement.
{"material": "amorphous Al₂Hf₂O₇ on InAs", "family": "amorphous insulators on silicon, germanium and other cubic channels", "design": {"channel": "InAs", "host": "Al", "guest": "Hf", "share": 0.5, "nitrogen": 0}, "what": "one cell of amorphous Al₂Hf₂O₇", "formula": "Al20Hf20O70", "method": "Quenched from the melt with the learned potential PET-MAD, which also gave the vibrations, and relaxed with its cell in r²SCAN (our DFT code). The gap with vibrations is from one snapshot, so its difference from the gap at rest is noisy. A gap is at Γ. It passes over one filled level for every 20 anions, and up to as many empty ones that are spread over fewer than ten atoms. The optical permittivity is from r²SCAN in VASP.", "check_against_measurements": {"summary": "This method failed its check, against internal photoemission from one group on 12 channels and photoemission from seven groups on silicon. Between channels, a change in the insulator's conduction edge over the channel's valence edge was 0.68 eV off (root mean square), where 0.5 was allowed and predicting no change gives 0.70. A change of insulator was 0.69 eV off for electrons, against 0.64, and 0.87 for holes, against 0.92. Without silica, both were about twice as far off as predicting no change. Against internal photoemission, the conduction edges of insulators other than silica lay 0.5 eV too low on silicon, on average, and 0.5 eV too high on germanium. Barriers for holes were 0.7 eV too high on average, and Al₂O₃'s and HfO₂'s on silicon 0.9 to 2.3 eV too high. Nine of the alloy channels weren't compared, SiGe among them. The channel's gap, which the barrier for electrons subtracts, is unchecked, as are the density, the permittivity and the bonds.", "properties": {}}, "caveats": ["By our own rule, a cell is partly crystallised if its cations' strongest Bragg peak is over half a perfect crystal's. Glassy ones have 0.15 to 0.4 of it, and some lie between.", "The hybrid's gaps of these glasses can miss those of real films by about 2 eV either way. Silica's is 9.9 eV against a measured 8.9 (Afanas'ev and Stesmans, 2000)."], "quench_ps": 14.7, "partly_crystallised": false, "density_g_cm3": 6.527, "optical_permittivity_zz": 3.569, "gap_ev": {"r2scan": 4.743, "hse06": 5.82, "dielectric_dependent_pbe0": 6.867, "dielectric_dependent_pbe0_with_vibrations": 6.683}, "cations": {"Al": {"anions_around": 4.35, "median_bond_angstrom": 1.793}, "Hf": {"anions_around": 6.65, "median_bond_angstrom": 2.139}}, "largest_force_left_ev_angstrom": 0.046, "structure_from_learned_potential": {"lattice_angstrom": [[10.991, 0.0, 0.0], [0.0, 10.991, 0.0], [0.0, 0.0, 10.991]], "sites_fractional": [["Al", 0.1361, 0.9908, 0.7273], ["O", 0.4941, 0.3355, 0.2952], ["O", 0.287, 0.9696, 0.6879], ["Hf", 0.5353, 0.3613, 0.4867], ["O", 0.6627, 0.0729, 0.968], ["Hf", 0.7334, 0.8661, 0.3512], ["O", 0.0309, 0.0569, 0.626], ["O", 0.261, 0.7887, 0.5281], ["Hf", 0.2431, 0.7274, 0.7659], ["O", 0.7484, 0.6722, 0.0808], ["O", 0.2175, 0.6919, 0.1315], ["O", 0.0999, 0.6624, 0.3728], ["O", 0.3886, 0.2278, 0.4789], ["Hf", 0.0026, 0.499, 0.6686], ["O", 0.0491, 0.3471, 0.5708], ["Al", 0.6204, 0.0168, 0.1049], ["O", 0.8687, 0.2229, 0.3586], ["Hf", 0.5531, 0.3719, 0.8555], ["O", 0.4819, 0.7143, 0.1517], ["O", 0.4468, 0.0133, 0.5164], ["Hf", 0.1312, 0.5354, 0.2377], ["O", 0.6469, 0.2325, 0.763], ["O", 0.6827, 0.4658, 0.7671], ["Hf", 0.7399, 0.6136, 0.8694], ["O", 0.3769, 0.6299, 0.6753], ["Al", 0.7872, 0.1655, 0.475], ["O", 0.8058, 0.001, 0.4655], ["Al", 0.6136, 0.0861, 0.8218], ["O", 0.0165, 0.7512, 0.9664], ["Hf", 0.381, 0.118, 0.6559], ["O", 0.087, 0.8376, 0.7449], ["O", 0.8911, 0.8759, 0.263], ["Hf", 0.2215, 0.4156, 0.9409], ["Al", 0.1097, 0.7314, 0.5166], ["Hf", 0.2012, 0.2926, 0.4859], ["O", 0.2362, 0.2444, 0.9874], ["Al", 0.0212, 0.5892, 0.9452], ["Al", 0.3639, 0.4681, 0.6855], ["O", 0.9347, 0.6255, 0.7974], ["O", 0.4359, 0.7764, 0.3799], ["O", 0.4621, 0.9736, 0.1031], ["O", 0.8892, 0.5742, 0.5546], ["Al", 0.9454, 0.2816, 0.2408], ["O", 0.208, 0.3705, 0.3049], ["O", 0.9745, 0.4451, 0.2756], ["Hf", 0.6352, 0.3124, 0.1396], ["Al", 0.3584, 0.8966, 0.4587], ["O", 0.0933, 0.4883, 0.0571], ["O", 0.6462, 0.4936, 0.1878], ["O", 0.9678, 0.6778, 0.1851], ["Al", 0.701, 0.8472, 0.6688], ["Al", 0.93, 0.9546, 0.5589], ["O", 0.1539, 0.1374, 0.4073], ["Al", 0.3473, 0.3457, 0.222], ["O", 0.6244, 0.194, 0.4574], ["O", 0.3736, 0.4401, 0.8433], ["Al", 0.7536, 0.33, 0.6836], ["O", 0.0493, 0.1785, 0.1633], ["O", 0.4852, 0.2836, 0.0298], ["O", 0.537, 0.5517, 0.4753], ["O", 0.3056, 0.4545, 0.5341], ["Hf", 0.864, 0.8322, 0.0752], ["Hf", 0.8318, 0.5486, 0.2048], ["O", 0.955, 0.2283, 0.9303], ["O", 0.48, 0.3575, 0.6652], ["O", 0.8024, 0.7977, 0.8963], ["O", 0.6177, 0.1446, 0.2072], ["O", 0.102, 0.0913, 0.843], ["Hf", 0.1814, 0.0693, 0.2482], ["Al", 0.8574, 0.3484, 0.9673], ["O", 0.3426, 0.1797, 0.2083], ["O", 0.9875, 0.9647, 0.0295], ["O", 0.2273, 0.2119, 0.6558], ["O", 0.1743, 0.5991, 0.8696], ["O", 0.7055, 0.8919, 0.1466], ["Hf", 0.7172, 0.6069, 0.5276], ["O", 0.2777, 0.8246, 0.9128], ["Al", 0.0199, 0.7926, 0.3065], ["Al", 0.4575, 0.8673, 0.2365], ["O", 0.8625, 0.8713, 0.6791], ["Al", 0.9384, 0.7926, 0.803], ["O", 0.127, 0.8923, 0.2348], ["Al", 0.3534, 0.6197, 0.1629], ["O", 0.8891, 0.3734, 0.765], ["O", 0.6969, 0.3385, 0.9677], ["O", 0.6175, 0.967, 0.7214], ["O", 0.2142, 0.0286, 0.0564], ["Hf", 0.1581, 0.8471, 0.0451], ["O", 0.8307, 0.3349, 0.1381], ["O", 0.6825, 0.7957, 0.5133], ["Hf", 0.3728, 0.6289, 0.4739], ["O", 0.5741, 0.9506, 0.3189], ["O", 0.5776, 0.5631, 0.9492], ["O", 0.445, 0.1244, 0.8355], ["O", 0.3413, 0.9718, 0.3136], ["Hf", 0.3736, 0.1282, 0.0128], ["O", 0.6899, 0.6883, 0.7062], ["O", 0.317, 0.5744, 0.3116], ["Al", 0.0564, 0.1172, 0.0008], ["O", 0.1294, 0.6267, 0.632], ["O", 0.8758, 0.5116, 0.9823], ["Al", 0.5997, 0.6191, 0.0965], ["O", 0.7053, 0.4058, 0.5415], ["O", 0.7631, 0.6569, 0.3436], ["O", 0.1137, 0.384, 0.7966], ["Hf", 0.0151, 0.2262, 0.7315], ["O", 0.0102, 0.8457, 0.4706], ["O", 0.3331, 0.4671, 0.1099], ["Hf", 0.4861, 0.1191, 0.3506], ["O", 0.8419, 0.2035, 0.6228]]}, "structure_after_r2scan": {"lattice_angstrom": [[11.283, 0.012, -0.006], [0.012, 10.79, 0.013], [-0.006, 0.013, 10.928]], "sites_fractional": [["Al", 0.1373, 0.9956, 0.7243], ["O", 0.4933, 0.3374, 0.2985], ["O", 0.2844, 0.9529, 0.6969], ["Hf", 0.5388, 0.3597, 0.4895], ["O", 0.6688, 0.0754, 0.9667], ["Hf", 0.7333, 0.8666, 0.3492], ["O", 0.0311, 0.0603, 0.624], ["O", 0.2571, 0.7865, 0.5147], ["Hf", 0.2409, 0.7367, 0.7647], ["O", 0.7448, 0.6729, 0.0757], ["O", 0.2175, 0.6904, 0.1379], ["O", 0.0935, 0.6595, 0.3666], ["O", 0.3969, 0.2258, 0.4862], ["Hf", 0.003, 0.4995, 0.6685], ["O", 0.0549, 0.3401, 0.5774], ["Al", 0.6217, 0.0171, 0.102], ["O", 0.8704, 0.2216, 0.3622], ["Hf", 0.5535, 0.3854, 0.8536], ["O", 0.479, 0.7112, 0.147], ["O", 0.4393, 0.0016, 0.5113], ["Hf", 0.1319, 0.5283, 0.2391], ["O", 0.6412, 0.2374, 0.7617], ["O", 0.6878, 0.473, 0.7626], ["Hf", 0.7446, 0.618, 0.8713], ["O", 0.3725, 0.6373, 0.6741], ["Al", 0.7843, 0.1664, 0.4765], ["O", 0.8058, 0.0004, 0.4684], ["Al", 0.6124, 0.0892, 0.8229], ["O", 0.017, 0.7523, 0.9669], ["Hf", 0.3856, 0.098, 0.6595], ["O", 0.0842, 0.8412, 0.7461], ["O", 0.8888, 0.8835, 0.2657], ["Hf", 0.2202, 0.4177, 0.9392], ["Al", 0.1109, 0.7291, 0.5099], ["Hf", 0.2079, 0.2855, 0.4979], ["O", 0.2376, 0.2433, 0.9841], ["Al", 0.0227, 0.5888, 0.9441], ["Al", 0.3632, 0.4736, 0.6881], ["O", 0.9346, 0.6259, 0.7974], ["O", 0.4344, 0.7713, 0.3721], ["O", 0.468, 0.9745, 0.0972], ["O", 0.8847, 0.568, 0.5575], ["Al", 0.941, 0.2795, 0.2401], ["O", 0.2068, 0.364, 0.3111], ["O", 0.9734, 0.4443, 0.2698], ["Hf", 0.635, 0.3128, 0.1333], ["Al", 0.3519, 0.8918, 0.4429], ["O", 0.0955, 0.4893, 0.0577], ["O", 0.6472, 0.4942, 0.1865], ["O", 0.9584, 0.6856, 0.1817], ["Al", 0.7046, 0.8545, 0.6654], ["Al", 0.931, 0.956, 0.5579], ["O", 0.1721, 0.126, 0.4153], ["Al", 0.3474, 0.3508, 0.2325], ["O", 0.625, 0.1886, 0.4562], ["O", 0.3706, 0.4433, 0.8453], ["Al", 0.7522, 0.3321, 0.6866], ["O", 0.0507, 0.1812, 0.1661], ["O", 0.4907, 0.2847, 0.021], ["O", 0.5389, 0.5535, 0.4778], ["O", 0.3026, 0.4536, 0.5393], ["Hf", 0.866, 0.836, 0.0766], ["Hf", 0.8311, 0.5491, 0.2005], ["O", 0.9505, 0.2246, 0.9342], ["O", 0.4858, 0.3758, 0.6671], ["O", 0.8082, 0.8031, 0.8969], ["O", 0.6156, 0.1452, 0.2062], ["O", 0.0987, 0.0918, 0.8438], ["Hf", 0.1839, 0.0727, 0.2478], ["Al", 0.8552, 0.349, 0.9637], ["O", 0.3455, 0.1837, 0.2076], ["O", 0.9901, 0.9668, 0.0332], ["O", 0.2408, 0.1985, 0.6614], ["O", 0.1701, 0.5999, 0.8648], ["O", 0.7078, 0.8928, 0.1467], ["Hf", 0.7165, 0.6061, 0.5323], ["O", 0.2745, 0.8205, 0.9191], ["Al", 0.014, 0.7962, 0.3059], ["Al", 0.4603, 0.8655, 0.2293], ["O", 0.8625, 0.876, 0.6796], ["Al", 0.94, 0.7963, 0.8032], ["O", 0.1228, 0.8953, 0.2381], ["Al", 0.3517, 0.6182, 0.1653], ["O", 0.885, 0.3737, 0.7713], ["O", 0.6984, 0.3473, 0.9634], ["O", 0.6155, 0.9724, 0.7164], ["O", 0.2162, 0.0277, 0.0579], ["Hf", 0.1552, 0.8454, 0.0487], ["O", 0.826, 0.3304, 0.1379], ["O", 0.6833, 0.7968, 0.5129], ["Hf", 0.3766, 0.6273, 0.474], ["O", 0.5731, 0.9468, 0.3167], ["O", 0.5784, 0.5675, 0.9446], ["O", 0.4471, 0.1138, 0.8379], ["O", 0.3429, 0.968, 0.299], ["Hf", 0.3737, 0.1302, 0.0133], ["O", 0.6949, 0.6953, 0.7086], ["O", 0.3185, 0.5643, 0.3138], ["Al", 0.0568, 0.1182, 0.0026], ["O", 0.1261, 0.6269, 0.6293], ["O", 0.8804, 0.5132, 0.9873], ["Al", 0.5994, 0.6203, 0.0941], ["O", 0.7059, 0.4016, 0.5398], ["O", 0.7632, 0.6577, 0.3432], ["O", 0.1058, 0.3799, 0.8025], ["Hf", 0.0044, 0.2244, 0.7375], ["O", 0.0091, 0.8442, 0.4711], ["O", 0.3307, 0.4636, 0.1103], ["Hf", 0.4874, 0.118, 0.35], ["O", 0.8378, 0.2025, 0.6267]]}, "run_times": ["r²SCAN and HSE06 on the channel's crystal in our DFT code (8 atoms): 52 s on 16 vCPUs (AMD EPYC).", "melt, quench and vibrations of the glass with PET-MAD, 6 runs (110 atoms): 1,183 to 3,055 s each on 4 vCPUs (AMD EPYC, Intel Xeon).", "r²SCAN relaxation of the glass in our DFT code, 6 runs (110 atoms): 103 to 421 s each on 16 vCPUs (AMD EPYC, Intel Xeon).", "levels of the glass in our DFT code, once with HSE06 and twice with dielectric-dependent PBE0, 6 runs (110 atoms): 289 to 497 s each on 16 vCPUs (AMD EPYC).", "melt and quench of the insulator on the channel with PET-MAD, 10 runs (265 atoms): 637 to 1,677 s each on 16 vCPUs (AMD EPYC, Intel Xeon).", "r²SCAN relaxation of the stack in our DFT code, 10 runs (265 atoms): 443 to 1,024 s each on 16 vCPUs (AMD EPYC, Intel Xeon)."]}